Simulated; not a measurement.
{"material": "amorphous Al₁O₁.₂₉N₀.₁₄ on GaAs", "family": "amorphous insulators on silicon, germanium and other cubic channels", "design": {"channel": "GaAs", "host": "Al", "guest": null, "share": 0.2, "nitrogen": 0.1}, "what": "one periodic stack of amorphous Al₁O₁.₂₉N₀.₁₄ and GaAs(001), with two interfaces", "formula": "Al66Ga48As40N10O96", "method": "A stack is periodic, with two abrupt interfaces on GaAs(001), and has no native oxide, interlayer, hydrogen or fixed charge. Both of the channel's faces end in Ga. The insulator has just enough extra anions to take the electrons of the faces' cut bonds. The insulator was melted and quenched between the faces by the learned potential PET-MAD, with every mass set to 25 u, under restraints that keep the channel whole, its back bonds free of anions, the anions apart and the film unpolarised. Then r²SCAN relaxed it for up to about eight steps at one k-point, with the channel's inner planes held, and lined up the two sides by the potentials at their atoms. The insulator's edges are medians over 6 cells of the glass alone, which PET-MAD quenched and r²SCAN relaxed. They are from PBE0 with 1/ε∞ of exact exchange, in one snapshot of PET-MAD's zero-point and 300 K vibrations. The channel's edges are HSE06's at r²SCAN's lattice, with the valence edge raised as spin–orbit coupling raises r²SCAN's. The code is our DFT code, but for the channel's lattice and spin–orbit shift and the glass's ε∞, which are VASP's.", "check_against_measurements": {"summary": "This method failed its check, against internal photoemission from one group on 12 channels and photoemission from seven groups on silicon. Between channels, a change in the insulator's conduction edge over the channel's valence edge was 0.68 eV off (root mean square), where 0.5 was allowed and predicting no change gives 0.70. A change of insulator was 0.69 eV off for electrons, against 0.64, and 0.87 for holes, against 0.92. Without silica, both were about twice as far off as predicting no change. Against internal photoemission, the conduction edges of insulators other than silica lay 0.5 eV too low on silicon, on average, and 0.5 eV too high on germanium. Barriers for holes were 0.7 eV too high on average, and Al₂O₃'s and HfO₂'s on silicon 0.9 to 2.3 eV too high. Nine of the alloy channels weren't compared, SiGe among them. The channel's gap, which the barrier for electrons subtracts, is unchecked, as are the density, the permittivity and the bonds.", "properties": {}}, "caveats": ["The potential feels no long-range field, and it sets where the ions near the interface end up, and so the interface's dipole. Melting eight pairs again in r²SCAN moved their mean barriers by up to 0.7 eV, and the standard errors leave that out.", "A stack has a gap if r²SCAN gives it over 0.3 eV at its one k-point. The others are averaged in, and the mean is unsound if they are the majority.", "By our own rule, a cell is partly crystallised if its cations' strongest Bragg peak is over half a perfect crystal's. Glassy ones have 0.15 to 0.4 of it, and some lie between.", "The hybrid's gaps of these glasses can miss those of real films by about 2 eV either way. Silica's is 9.9 eV against a measured 8.9 (Afanas'ev and Stesmans, 2000)."], "against_photoemission": "This very pair wasn't compared. In the check's Al₂O₃ on GaAs, the insulator's conduction edge over the channel's valence edge is 0.12 eV below one group's measured value, and the barrier for holes is 1.19 eV above what follows from that group's gap of the insulator. Nitrogen moves the valence edge, and this design may miss by another amount.", "this_stack": {"electron_barrier_ev": 1.513, "hole_barrier_ev": 3.734, "r2scan_gap_at_one_k_point_ev": 1.819}, "mean_of_all_stacks": {"electron_barrier_ev": 2.132, "hole_barrier_ev": 3.115, "percent_with_a_gap": 90.0}, "partly_crystallised": false, "strongest_bragg_peak_of_the_cations": 0.334, "mean_atom_of_the_channel_faces": {"bonds_to_insulator_anions": 2.0, "bonds_to_insulator_cations": 0.312, "bonds_along_the_face": 0.0, "share_with_under_four_bonds": 0.0}, "largest_force_left_ev_angstrom": 0.085, "quench_ps": 14.1, "structure_from_learned_potential": {"lattice_angstrom": [[11.336, 0.0, 0.0], [0.0, 11.336, 0.0], [0.0, 0.0, 32.735]], "sites_fractional": [["Ga", 0.039, 0.0156, 0.4325], ["Ga", 0.2307, 0.2288, 0.435], ["Ga", 0.9811, 0.4915, 0.4245], ["Ga", 0.2686, 0.7819, 0.4376], ["Ga", 0.4614, 0.9929, 0.4413], ["Ga", 0.7703, 0.2922, 0.4295], ["Ga", 0.5254, 0.5247, 0.4363], ["Ga", 0.7346, 0.7538, 0.4196], ["As", 0.1287, 0.3749, 0.3906], ["As", 0.3755, 0.13, 0.3906], ["As", 0.1356, 0.8777, 0.3877], ["As", 0.3754, 0.6314, 0.395], ["As", 0.6258, 0.3901, 0.3875], ["As", 0.8796, 0.1289, 0.3942], ["As", 0.6098, 0.8968, 0.3901], ["As", 0.8782, 0.6356, 0.3838], ["Ga", 0.0009, 0.2487, 0.3472], ["Ga", 0.2566, 0.0055, 0.3457], ["Ga", 0.0086, 0.7587, 0.3443], ["Ga", 0.2549, 0.5051, 0.3484], ["Ga", 0.5031, 0.2542, 0.3473], ["Ga", 0.7528, 0.0086, 0.348], ["Ga", 0.4968, 0.7523, 0.3478], ["Ga", 0.7512, 0.5042, 0.3436], ["As", 0.125, 0.125, 0.303], ["As", 0.375, 0.375, 0.303], ["As", 0.125, 0.625, 0.303], ["As", 0.375, 0.875, 0.303], ["As", 0.625, 0.125, 0.303], ["As", 0.875, 0.375, 0.303], ["As", 0.625, 0.625, 0.303], ["As", 0.875, 0.875, 0.303], ["Ga", 0.0, 0.0, 0.2597], ["Ga", 0.25, 0.25, 0.2597], ["Ga", 0.0, 0.5, 0.2597], ["Ga", 0.25, 0.75, 0.2597], ["Ga", 0.5, 0.0, 0.2597], ["Ga", 0.75, 0.25, 0.2597], ["Ga", 0.5, 0.5, 0.2597], ["Ga", 0.75, 0.75, 0.2597], ["As", 0.125, 0.375, 0.2164], ["As", 0.375, 0.125, 0.2164], ["As", 0.125, 0.875, 0.2164], ["As", 0.375, 0.625, 0.2164], ["As", 0.625, 0.375, 0.2164], ["As", 0.875, 0.125, 0.2164], ["As", 0.625, 0.875, 0.2164], ["As", 0.875, 0.625, 0.2164], ["Ga", 0.0, 0.25, 0.1732], ["Ga", 0.25, 0.0, 0.1732], ["Ga", 0.0, 0.75, 0.1732], ["Ga", 0.25, 0.5, 0.1732], ["Ga", 0.5, 0.25, 0.1732], ["Ga", 0.75, 0.0, 0.1732], ["Ga", 0.5, 0.75, 0.1732], ["Ga", 0.75, 0.5, 0.1732], ["As", 0.125, 0.125, 0.1299], ["As", 0.375, 0.375, 0.1299], ["As", 0.125, 0.625, 0.1299], ["As", 0.375, 0.875, 0.1299], ["As", 0.625, 0.125, 0.1299], ["As", 0.875, 0.375, 0.1299], ["As", 0.625, 0.625, 0.1299], ["As", 0.875, 0.875, 0.1299], ["Ga", 0.0033, 0.0027, 0.0858], ["Ga", 0.2494, 0.2531, 0.0876], ["Ga", 0.0027, 0.497, 0.0849], ["Ga", 0.2542, 0.7471, 0.087], ["Ga", 0.5123, 0.9949, 0.0889], ["Ga", 0.7538, 0.2461, 0.082], ["Ga", 0.5091, 0.4951, 0.0834], ["Ga", 0.7569, 0.7408, 0.0874], ["As", 0.1293, 0.3726, 0.0399], ["As", 0.3958, 0.1394, 0.0522], ["As", 0.1418, 0.8853, 0.0451], ["As", 0.3819, 0.6259, 0.0417], ["As", 0.6456, 0.3849, 0.0336], ["As", 0.8841, 0.1179, 0.0371], ["As", 0.6445, 0.8736, 0.047], ["As", 0.8783, 0.6201, 0.0399], ["Ga", 0.9901, 0.2648, 0.9938], ["Ga", 0.2977, 0.9992, 0.0101], ["Ga", 0.0125, 0.7571, 0.0068], ["Ga", 0.2312, 0.5268, 0.0007], ["Ga", 0.5062, 0.256, 0.0002], ["Ga", 0.7884, 0.9586, 0.9951], ["Ga", 0.4977, 0.7745, 0.0056], ["Ga", 0.802, 0.4839, 0.9829], ["O", 0.1053, 0.5634, 0.8187], ["O", 0.7306, 0.5144, 0.606], ["Al", 0.3871, 0.8476, 0.8083], ["O", 0.6857, 0.264, 0.4731], ["Al", 0.4036, 0.8751, 0.6518], ["Al", 0.371, 0.4017, 0.5088], ["Al", 0.5267, 0.5799, 0.7928], ["Al", 0.6728, 0.009, 0.7154], ["N", 0.0135, 0.9279, 0.618], ["O", 0.5203, 0.8318, 0.6178], ["Al", 0.0082, 0.2797, 0.5721], ["O", 0.7885, 0.6639, 0.7276], ["O", 0.9707, 0.3888, 0.5372], ["O", 0.792, 0.404, 0.6741], ["Al", 0.3645, 0.1862, 0.9418], ["Al", 0.8517, 0.9253, 0.4992], ["O", 0.182, 0.6786, 0.6087], ["Al", 0.9311, 0.8034, 0.8333], ["Al", 0.1571, 0.0934, 0.928], ["O", 0.6918, 0.9223, 0.6644], ["O", 0.4957, 0.1711, 0.8492], ["Al", 0.6155, 0.6615, 0.9242], ["O", 0.3553, 0.2525, 0.6579], ["O", 0.5464, 0.6115, 0.5858], ["O", 0.4009, 0.3318, 0.9595], ["Al", 0.7396, 0.2808, 0.7061], ["O", 0.4336, 0.5164, 0.6629], ["Al", 0.8958, 0.4761, 0.5035], ["Al", 0.9809, 0.8623, 0.9225], ["O", 0.6771, 0.5631, 0.8142], ["O", 0.8804, 0.2057, 0.8837], ["Al", 0.6913, 0.0593, 0.6372], ["Al", 0.519, 0.3716, 0.7467], ["Al", 0.0241, 0.4549, 0.8416], ["O", 0.3591, 0.7982, 0.5545], ["O", 0.9454, 0.4677, 0.889], ["O", 0.8611, 0.4126, 0.4537], ["Al", 0.4992, 0.751, 0.5699], ["Al", 0.807, 0.5185, 0.7142], ["O", 0.6275, 0.7521, 0.5382], ["O", 0.9232, 0.8781, 0.546], ["O", 0.51, 0.9514, 0.8263], ["Al", 0.9684, 0.3175, 0.9128], ["Al", 0.6555, 0.7842, 0.643], ["O", 0.669, 0.1999, 0.5535], ["O", 0.6414, 0.6418, 0.4497], ["N", 0.9052, 0.3884, 0.8084], ["Al", 0.4179, 0.0952, 0.749], ["O", 0.7179, 0.4129, 0.7467], ["N", 0.1435, 0.894, 0.7095], ["O", 0.5172, 0.5463, 0.9201], ["Al", 0.1939, 0.2447, 0.6479], ["Al", 0.4036, 0.0432, 0.8654], ["O", 0.7807, 0.8059, 0.8056], ["Al", 0.6178, 0.129, 0.8128], ["O", 0.3628, 0.3726, 0.7327], ["O", 0.7041, 0.2746, 0.8207], ["N", 0.3605, 0.8877, 0.4672], ["Al", 0.3937, 0.1661, 0.5123], ["O", 0.1816, 0.6185, 0.7168], ["Al", 0.8473, 0.053, 0.8658], ["O", 0.17, 0.7289, 0.482], ["O", 0.6951, 0.9878, 0.9524], ["O", 0.5003, 0.2067, 0.7743], ["O", 0.8662, 0.6718, 0.8574], ["O", 0.8631, 0.2751, 0.5981], ["Al", 0.7235, 0.695, 0.8376], ["O", 0.5613, 0.1365, 0.6225], ["O", 0.4795, 0.7184, 0.8053], ["O", 0.9582, 0.4787, 0.7231], ["O", 0.5202, 0.5483, 0.7398], ["O", 0.0862, 0.7995, 0.8464], ["Al", 0.9626, 0.3539, 0.7569], ["O", 0.3691, 0.3794, 0.8766], ["Al", 0.7382, 0.4202, 0.8008], ["Al", 0.8684, 0.8843, 0.5994], ["Al", 0.3127, 0.9151, 0.5193], ["O", 0.8951, 0.9078, 0.8767], ["N", 0.2723, 0.9183, 0.6283], ["Al", 0.1691, 0.6546, 0.9325], ["Al", 0.1562, 0.0597, 0.7236], ["N", 0.9002, 0.3696, 0.9624], ["O", 0.9731, 0.5055, 0.6166], ["Al", 0.8436, 0.4193, 0.6215], ["O", 0.2694, 0.1478, 0.7444], ["Al", 0.1143, 0.4841, 0.7124], ["O", 0.8744, 0.2354, 0.7378], ["Al", 0.8694, 0.0868, 0.7615], ["Al", 0.1344, 0.9521, 0.654], ["O", 0.135, 0.6591, 0.9857], ["O", 0.5079, 0.421, 0.8013], ["O", 0.2489, 0.4903, 0.5183], ["Al", 0.129, 0.7078, 0.8045], ["Al", 0.2412, 0.2847, 0.8661], ["Al", 0.0445, 0.9921, 0.568], ["N", 0.2859, 0.1494, 0.8937], ["Al", 0.8944, 0.6052, 0.9052], ["Al", 0.768, 0.7984, 0.7515], ["O", 0.0279, 0.0519, 0.7534], ["O", 0.5758, 0.7709, 0.9577], ["O", 0.5162, 0.0907, 0.4869], ["Al", 0.7093, 0.6324, 0.5724], ["O", 0.0578, 0.2113, 0.9416], ["O", 0.3025, 0.9269, 0.8474], ["O", 0.1192, 0.3582, 0.7517], ["Al", 0.6034, 0.9146, 0.8676], ["Al", 0.442, 0.3089, 0.8317], ["O", 0.9771, 0.1274, 0.5543], ["Al", 0.2332, 0.8111, 0.5902], ["O", 0.4418, 0.2851, 0.5443], ["O", 0.7637, 0.5949, 0.9355], ["O", 0.2561, 0.7647, 0.7801], ["Al", 0.4961, 0.1854, 0.6694], ["O", 0.4948, 0.9659, 0.9027], ["Al", 0.1957, 0.8608, 0.88], ["Al", 0.1425, 0.5858, 0.5038], ["Al", 0.2418, 0.76, 0.7241], ["Al", 0.3452, 0.3995, 0.6789], ["Al", 0.8165, 0.1447, 0.5638], ["Al", 0.0643, 0.6006, 0.5921], ["O", 0.1442, 0.1116, 0.6725], ["O", 0.3883, 0.9476, 0.7644], ["O", 0.5742, 0.2921, 0.702], ["O", 0.7845, 0.5855, 0.524], ["O", 0.5014, 0.1328, 0.9605], ["O", 0.7337, 0.1326, 0.683], ["O", 0.0108, 0.6993, 0.9216], ["Al", 0.5407, 0.9766, 0.9538], ["Al", 0.6554, 0.147, 0.5018], ["Al", 0.697, 0.6907, 0.4961], ["O", 0.7776, 0.8093, 0.4746], ["O", 0.2913, 0.2854, 0.8139], ["O", 0.7689, 0.7605, 0.6054], ["O", 0.1281, 0.1251, 0.4568], ["Al", 0.2562, 0.2961, 0.7626], ["O", 0.049, 0.6617, 0.5421], ["O", 0.7043, 0.0828, 0.7644], ["O", 0.5543, 0.3663, 0.618], ["O", 0.9144, 0.8608, 0.9726], ["N", 0.1111, 0.9482, 0.9165], ["O", 0.6415, 0.7591, 0.8776], ["O", 0.0002, 0.7829, 0.7798], ["O", 0.8547, 0.9273, 0.7356], ["O", 0.6302, 0.8626, 0.7375], ["O", 0.015, 0.5498, 0.4761], ["Al", 0.4816, 0.8857, 0.7281], ["N", 0.4011, 0.7738, 0.6987], ["Al", 0.5512, 0.2572, 0.583], ["O", 0.1877, 0.393, 0.6744], ["O", 0.8932, 0.1073, 0.8155], ["O", 0.7802, 0.0551, 0.5113], ["Al", 0.0582, 0.8038, 0.5129], ["O", 0.2547, 0.1076, 0.9708], ["O", 0.3226, 0.2721, 0.4801], ["Al", 0.8565, 0.2513, 0.8328], ["O", 0.9934, 0.9122, 0.4766], ["O", 0.4237, 0.916, 0.9871], ["O", 0.4815, 0.4809, 0.486], ["Al", 0.0097, 0.8943, 0.7426], ["O", 0.3256, 0.0553, 0.5372], ["O", 0.7837, 0.0214, 0.5967], ["O", 0.2567, 0.5196, 0.9425], ["O", 0.0954, 0.3317, 0.8677], ["Al", 0.3957, 0.4569, 0.9238], ["Al", 0.4848, 0.6301, 0.6958], ["O", 0.6981, 0.0364, 0.8541], ["O", 0.6134, 0.6477, 0.6646], ["O", 0.1329, 0.2644, 0.6011], ["N", 0.4964, 0.0397, 0.7009], ["O", 0.2561, 0.7354, 0.9016], ["Al", 0.5725, 0.5143, 0.6275], ["O", 0.1568, 0.8936, 0.5445]]}, "structure_after_r2scan": {"lattice_angstrom": [[11.336, 0.0, 0.0], [0.0, 11.336, 0.0], [0.0, 0.0, 32.735]], "sites_fractional": [["Ga", 0.0319, 0.0061, 0.4331], ["Ga", 0.2232, 0.2189, 0.4353], ["Ga", 0.9734, 0.4808, 0.4248], ["Ga", 0.2619, 0.7708, 0.4378], ["Ga", 0.4537, 0.982, 0.4421], ["Ga", 0.7624, 0.28, 0.4295], ["Ga", 0.5184, 0.5125, 0.4358], ["Ga", 0.728, 0.7429, 0.4201], ["As", 0.1255, 0.3693, 0.3913], ["As", 0.3714, 0.1233, 0.3914], ["As", 0.1315, 0.871, 0.3882], ["As", 0.3717, 0.6251, 0.3949], ["As", 0.6216, 0.3819, 0.3872], ["As", 0.8766, 0.1224, 0.3944], ["As", 0.6071, 0.8911, 0.3915], ["As", 0.8748, 0.6294, 0.3846], ["Ga", 0.9981, 0.245, 0.3474], ["Ga", 0.2524, 0.001, 0.346], ["Ga", 0.0044, 0.7542, 0.3446], ["Ga", 0.2512, 0.5013, 0.3483], ["Ga", 0.4982, 0.2484, 0.3472], ["Ga", 0.7497, 0.0043, 0.3481], ["Ga", 0.4942, 0.749, 0.348], ["Ga", 0.7473, 0.4998, 0.3439], ["As", 0.125, 0.125, 0.303], ["As", 0.375, 0.375, 0.303], ["As", 0.125, 0.625, 0.303], ["As", 0.375, 0.875, 0.303], ["As", 0.625, 0.125, 0.303], ["As", 0.875, 0.375, 0.303], ["As", 0.625, 0.625, 0.303], ["As", 0.875, 0.875, 0.303], ["Ga", 0.0, 0.0, 0.2597], ["Ga", 0.25, 0.25, 0.2597], ["Ga", 0.0, 0.5, 0.2597], ["Ga", 0.25, 0.75, 0.2597], ["Ga", 0.5, 0.0, 0.2597], ["Ga", 0.75, 0.25, 0.2597], ["Ga", 0.5, 0.5, 0.2597], ["Ga", 0.75, 0.75, 0.2597], ["As", 0.125, 0.375, 0.2164], ["As", 0.375, 0.125, 0.2164], ["As", 0.125, 0.875, 0.2164], ["As", 0.375, 0.625, 0.2164], ["As", 0.625, 0.375, 0.2164], ["As", 0.875, 0.125, 0.2164], ["As", 0.625, 0.875, 0.2164], ["As", 0.875, 0.625, 0.2164], ["Ga", 0.0, 0.25, 0.1732], ["Ga", 0.25, 0.0, 0.1732], ["Ga", 0.0, 0.75, 0.1732], ["Ga", 0.25, 0.5, 0.1732], ["Ga", 0.5, 0.25, 0.1732], ["Ga", 0.75, 0.0, 0.1732], ["Ga", 0.5, 0.75, 0.1732], ["Ga", 0.75, 0.5, 0.1732], ["As", 0.125, 0.125, 0.1299], ["As", 0.375, 0.375, 0.1299], ["As", 0.125, 0.625, 0.1299], ["As", 0.375, 0.875, 0.1299], ["As", 0.625, 0.125, 0.1299], ["As", 0.875, 0.375, 0.1299], ["As", 0.625, 0.625, 0.1299], ["As", 0.875, 0.875, 0.1299], ["Ga", 0.0, 0.004, 0.0861], ["Ga", 0.2467, 0.2548, 0.0878], ["Ga", 0.0001, 0.4973, 0.085], ["Ga", 0.2511, 0.7482, 0.0872], ["Ga", 0.5097, 0.9972, 0.0891], ["Ga", 0.751, 0.2462, 0.0821], ["Ga", 0.5049, 0.497, 0.0837], ["Ga", 0.7558, 0.741, 0.0877], ["As", 0.1216, 0.3687, 0.04], ["As", 0.3895, 0.138, 0.0522], ["As", 0.1345, 0.8832, 0.0454], ["As", 0.3738, 0.624, 0.0416], ["As", 0.6358, 0.3825, 0.0337], ["As", 0.8755, 0.1139, 0.0375], ["As", 0.6369, 0.8708, 0.0479], ["As", 0.87, 0.6156, 0.0403], ["Ga", 0.9794, 0.2605, 0.9948], ["Ga", 0.2895, 0.9964, 0.011], ["Ga", 0.0018, 0.7544, 0.0082], ["Ga", 0.219, 0.5251, 0.0016], ["Ga", 0.4923, 0.2564, 0.9998], ["Ga", 0.7746, 0.9534, 0.996], ["Ga", 0.4898, 0.7724, 0.0063], ["Ga", 0.7879, 0.477, 0.9841], ["O", 0.0835, 0.5517, 0.8195], ["O", 0.7154, 0.4954, 0.606], ["Al", 0.367, 0.8346, 0.8093], ["O", 0.6791, 0.2458, 0.4729], ["Al", 0.3876, 0.8543, 0.6516], ["Al", 0.364, 0.3883, 0.5092], ["Al", 0.5065, 0.5655, 0.7932], ["Al", 0.6555, 0.993, 0.717], ["N", 0.999, 0.9066, 0.6187], ["O", 0.5054, 0.81, 0.6184], ["Al", 0.9955, 0.2609, 0.5727], ["O", 0.7728, 0.6501, 0.7272], ["O", 0.9601, 0.3699, 0.5376], ["O", 0.7762, 0.3876, 0.6744], ["Al", 0.347, 0.1824, 0.9422], ["Al", 0.8424, 0.9106, 0.4995], ["O", 0.1722, 0.6573, 0.6082], ["Al", 0.9098, 0.7913, 0.8343], ["Al", 0.1402, 0.0837, 0.9294], ["O", 0.6747, 0.9033, 0.6657], ["O", 0.4766, 0.1605, 0.8501], ["Al", 0.5989, 0.6501, 0.9249], ["O", 0.3399, 0.2341, 0.6592], ["O", 0.531, 0.5918, 0.5862], ["O", 0.3824, 0.3284, 0.9606], ["Al", 0.7224, 0.266, 0.7067], ["O", 0.4159, 0.4978, 0.6631], ["Al", 0.8876, 0.4587, 0.5036], ["Al", 0.9616, 0.8532, 0.9235], ["O", 0.6574, 0.55, 0.8146], ["O", 0.8597, 0.1943, 0.885], ["Al", 0.6762, 0.0395, 0.6383], ["Al", 0.4982, 0.355, 0.7479], ["Al", 0.0036, 0.4426, 0.8424], ["O", 0.3474, 0.7828, 0.5546], ["O", 0.9245, 0.456, 0.8895], ["O", 0.8527, 0.4006, 0.4533], ["Al", 0.486, 0.7312, 0.5699], ["Al", 0.7903, 0.5038, 0.7141], ["O", 0.6148, 0.7298, 0.5383], ["O", 0.9113, 0.8618, 0.5464], ["O", 0.4894, 0.9397, 0.8272], ["Al", 0.9498, 0.307, 0.9138], ["Al", 0.6409, 0.7645, 0.644], ["O", 0.6576, 0.1837, 0.5545], ["O", 0.634, 0.6294, 0.4489], ["N", 0.8862, 0.3753, 0.809], ["Al", 0.3997, 0.0787, 0.7498], ["O", 0.7039, 0.4003, 0.7471], ["N", 0.1249, 0.8762, 0.7105], ["O", 0.499, 0.5368, 0.9198], ["Al", 0.1791, 0.2249, 0.6489], ["Al", 0.3842, 0.0332, 0.8663], ["O", 0.7606, 0.7921, 0.8061], ["Al", 0.598, 0.1175, 0.8135], ["O", 0.3434, 0.3553, 0.7334], ["O", 0.6849, 0.2626, 0.821], ["N", 0.351, 0.878, 0.4678], ["Al", 0.3817, 0.1525, 0.5133], ["O", 0.1671, 0.5997, 0.7176], ["Al", 0.8268, 0.0413, 0.8673], ["O", 0.161, 0.7148, 0.4816], ["O", 0.6824, 0.986, 0.9529], ["O", 0.4809, 0.1908, 0.775], ["O", 0.8454, 0.6602, 0.8585], ["O", 0.8511, 0.2581, 0.5989], ["Al", 0.7028, 0.6822, 0.8383], ["O", 0.5468, 0.1174, 0.6231], ["O", 0.4584, 0.7039, 0.8058], ["O", 0.9414, 0.4633, 0.7233], ["O", 0.5007, 0.5311, 0.7405], ["O", 0.0649, 0.7892, 0.847], ["Al", 0.9435, 0.3394, 0.7575], ["O", 0.348, 0.3694, 0.8776], ["Al", 0.7205, 0.4077, 0.801], ["Al", 0.8537, 0.8648, 0.5997], ["Al", 0.3024, 0.9023, 0.5202], ["O", 0.8744, 0.896, 0.8779], ["N", 0.2558, 0.8976, 0.6289], ["Al", 0.1507, 0.6473, 0.9331], ["Al", 0.1379, 0.0415, 0.7247], ["N", 0.8887, 0.365, 0.9638], ["O", 0.9578, 0.4915, 0.6169], ["Al", 0.8297, 0.4026, 0.622], ["O", 0.2505, 0.1304, 0.746], ["Al", 0.0974, 0.4661, 0.7131], ["O", 0.8558, 0.2204, 0.7384], ["Al", 0.8505, 0.073, 0.7628], ["Al", 0.1185, 0.9318, 0.6547], ["O", 0.1235, 0.6572, 0.9865], ["O", 0.4868, 0.4072, 0.8021], ["O", 0.2429, 0.478, 0.5195], ["Al", 0.1075, 0.6958, 0.8054], ["Al", 0.2207, 0.2735, 0.8669], ["Al", 0.0304, 0.9721, 0.5688], ["N", 0.2676, 0.1392, 0.8945], ["Al", 0.8763, 0.5936, 0.9061], ["Al", 0.7494, 0.7828, 0.752], ["O", 0.0084, 0.0352, 0.7541], ["O", 0.5668, 0.7583, 0.9591], ["O", 0.5052, 0.0774, 0.4885], ["Al", 0.6947, 0.6126, 0.5722], ["O", 0.0416, 0.2028, 0.9426], ["O", 0.2825, 0.9172, 0.8479], ["O", 0.1002, 0.3415, 0.7527], ["Al", 0.5831, 0.9033, 0.8683], ["Al", 0.4215, 0.298, 0.8335], ["O", 0.9641, 0.1083, 0.5556], ["Al", 0.22, 0.7916, 0.59], ["O", 0.4322, 0.2715, 0.5451], ["O", 0.7461, 0.5833, 0.9364], ["O", 0.2352, 0.7505, 0.7811], ["Al", 0.4827, 0.1691, 0.6701], ["O", 0.4776, 0.9584, 0.9038], ["Al", 0.1747, 0.852, 0.8802], ["Al", 0.1358, 0.5718, 0.5041], ["Al", 0.2238, 0.7425, 0.7251], ["Al", 0.3275, 0.3815, 0.6795], ["Al", 0.8037, 0.126, 0.565], ["Al", 0.0513, 0.5837, 0.5919], ["O", 0.1293, 0.0922, 0.6734], ["O", 0.3689, 0.9305, 0.7646], ["O", 0.5578, 0.2768, 0.7036], ["O", 0.7744, 0.5668, 0.5243], ["O", 0.4873, 0.1337, 0.9596], ["O", 0.7151, 0.1162, 0.6839], ["O", 0.9916, 0.6891, 0.9229], ["Al", 0.5281, 0.9807, 0.954], ["Al", 0.6454, 0.132, 0.5027], ["Al", 0.6885, 0.6728, 0.4961], ["O", 0.7701, 0.7924, 0.4757], ["O", 0.2721, 0.2726, 0.8149], ["O", 0.7535, 0.7419, 0.606], ["O", 0.1231, 0.1136, 0.4575], ["Al", 0.2373, 0.2791, 0.7634], ["O", 0.0401, 0.647, 0.5421], ["O", 0.6859, 0.0685, 0.7657], ["O", 0.5413, 0.3459, 0.6202], ["O", 0.8999, 0.8552, 0.9741], ["N", 0.092, 0.9393, 0.9172], ["O", 0.6215, 0.7483, 0.8781], ["O", 0.9787, 0.769, 0.7805], ["O", 0.8337, 0.9133, 0.7361], ["O", 0.6113, 0.8469, 0.7389], ["O", 0.0084, 0.5324, 0.4771], ["Al", 0.4634, 0.8692, 0.7285], ["N", 0.3839, 0.7564, 0.6991], ["Al", 0.5394, 0.2394, 0.5841], ["O", 0.1701, 0.373, 0.6754], ["O", 0.8736, 0.0947, 0.8168], ["O", 0.7682, 0.038, 0.5126], ["Al", 0.0485, 0.7882, 0.5123], ["O", 0.2402, 0.1013, 0.9716], ["O", 0.3138, 0.2596, 0.481], ["Al", 0.8366, 0.2389, 0.8339], ["O", 0.9848, 0.8997, 0.4771], ["O", 0.4178, 0.9151, 0.9882], ["O", 0.4741, 0.4666, 0.4854], ["Al", 0.9892, 0.8788, 0.7428], ["O", 0.313, 0.0422, 0.5385], ["O", 0.7701, 0.003, 0.5981], ["O", 0.2381, 0.5134, 0.943], ["O", 0.0752, 0.3198, 0.8683], ["Al", 0.3757, 0.4507, 0.9241], ["Al", 0.4668, 0.6115, 0.696], ["O", 0.6781, 0.0248, 0.8547], ["O", 0.5969, 0.6273, 0.6652], ["O", 0.119, 0.2459, 0.6022], ["N", 0.4807, 0.0243, 0.7024], ["O", 0.2363, 0.7272, 0.9015], ["Al", 0.5578, 0.4952, 0.628], ["O", 0.1447, 0.8769, 0.5451]]}, "definitions": "The barrier for holes is the channel's valence edge less the insulator's, and that for electrons is the insulator's conduction edge less the channel's. By our own rule, the glass's valence edge passes over one filled level for every 20 anions, which in oxides usually puts it 0.2 to 0.7 eV under the highest, and with nitrogen can put it further. Its conduction edge passes over up to as many empty levels that are spread over fewer than ten atoms.", "run_times": ["r²SCAN and HSE06 on the channel's crystal in our DFT code (8 atoms): 46 s on 16 vCPUs (Intel Xeon).", "melt, quench and vibrations of the glass with PET-MAD, 6 runs (124 atoms): 1,336 to 3,092 s each on 4 vCPUs (AMD EPYC, Intel Xeon).", "r²SCAN relaxation of the glass in our DFT code, 6 runs (124 atoms): 96 to 401 s each on 16 vCPUs (AMD EPYC, Intel Xeon).", "levels of the glass in our DFT code, once with HSE06 and twice with dielectric-dependent PBE0, 6 runs (124 atoms): 102 to 258 s each on 16 vCPUs (AMD EPYC, Intel Xeon).", "melt and quench of the insulator on the channel with PET-MAD, 10 runs (260 atoms): 864 to 1,653 s each on 16 vCPUs (AMD EPYC, Intel Xeon).", "r²SCAN relaxation of the stack in our DFT code, 10 runs (260 atoms): 162 to 872 s each on 16 vCPUs (Intel Xeon)."]}